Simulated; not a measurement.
{"formula": "Tl3Bi3PaS8", "space_group": "R-3m", "property": "a calculation that gave no result", "of": {"calculation": "an absorption spectrum", "settings": {"gap": "HSE06", "wavelength": 589, "thickness": 500}}, "method": {"name": "an absorption spectrum, for the crystal as relaxed in r²SCAN+rVV10", "program": "dft"}, "notes": ["The remaining notes are on the crystal's structure and ground state.", "Few compounds of Pa have been made, so a missing competing phase is likelier than usual.", "A partly filled 5f shell has several states in r²SCAN, and a calculation can end in one that is up to 0.1 eV per atom above the lowest, with another gap and another ranking of the magnetic orders.", "The ground state leaves out spin–orbit coupling, which may narrow or close its gap.", "Without spin–orbit coupling, the gap in r²SCAN+rVV10 of a compound of Pb, Bi or Po can be far wider than the real one, as it is in PbTe and Bi₂Te₃.", "r²SCAN+rVV10 can choose the wrong magnetic order, or give one to a crystal that really has none."], "caution": "The crystal's structure or ground state is in some doubt; see the notes after the results.", "structure": {"cell": {"a": 8.142, "c": 22.281}, "sites": [["Tl", "9d", 0.5, 0, 0.5], ["Bi", "9e", 0.5, 0, 0], ["Pa", "3a", 0, 0, 0], ["S", "6c", 0, 0, 0.2625], ["S", "18h", 0.1619, 0.8381, 0.0682]], "relaxed_in": "r²SCAN+rVV10", "starting_structure": "a calculated one from the Alexandria database"}, "ground_state": {"method": "r²SCAN+rVV10", "program": "dft", "energy_above_hull_meV_per_atom": 25, "magnetic_order": "antiferromagnetic"}, "notes_on_the_results": {"notes": ["It was stopped before it finished.", "The remaining notes are on the crystal's structure and ground state.", "The ground state's moments on protactinium are the spins alone, without the orbital moments that spin–orbit coupling brings. The real moments on protactinium, and their order, may be quite different, or they may vanish."]}, "run_times": {"this_calculation": ["r²SCAN+rVV10 single point with independent-particle optics, unfinished (30 atoms, 108 k-points, 175 empty bands, spin-polarised): 5.0 h on 16 vCPUs (Intel Xeon)."]}}